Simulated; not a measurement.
{"formula": "Tl9YTe6", "space_group": "I4/m", "property": "orbital make-up of the electronic states", "method": {"name": "r²SCAN+rVV10, with Löwdin's projections of the states", "program": "our DFT code", "known_error": "In our tests on 61 crystals, our DFT code and VASP agreed within 0.05 eV on a centre and 1 point on a share nine times in ten, but another choice of orbitals often changes a share by 10 to 60% of itself, and typically moves a centre by 0.1 eV, or by 0.3 for an early metal's d and 0.7 for a metal's p."}, "notes": ["Our DFT code projects the states on free atoms' orbitals, made orthogonal by Löwdin's method, and our own script averages over energy, so counts and shares are approximate.", "A shell's centre is the mean energy of the middle 80% of its filled states, over all its element's atoms, and its marks are the means around their 10% and 90% points. Its count includes its share of the bonds, so a formally empty shell has one too.", "Energies are from the valence-band top, and states are counted down to −17 eV. A shell may have gaps between its marks, so its centre is a mean and needn't be a level. Weight in a distant band can pull a mark far out, and the centre too.", "The shares of the highest filled and the lowest empty state are means over any states that are degenerate with them. Those within 0.3 eV can differ, since a flatter band nearby can outweigh that state.", "The rest of the states lies in shells that aren't named, such as most elements' outer s, or in no orbital, as between the atoms. Most metals' empty p shells aren't projected on, so their neighbours' counts and shares take in part of that weight.", "The d shell of Y is wide enough to take in part of the neighbours' states, so its weight in the filled states can be too high.", "These states are calculated without spin–orbit coupling, which would split Te 5p and Tl 6p.", "The remaining notes are on the crystal's structure and ground state.", "Without spin–orbit coupling, a narrow gap in r²SCAN+rVV10 of a compound of Sb, Te, Hg or Tl can be too wide as well as too narrow.", "With spin–orbit coupling a gap in r²SCAN+rVV10 is usually too narrow, so it needn't be nearer the real one than the gap without."], "structure": {"cell": {"a": 8.878, "c": 13.143}, "sites": [["Tl", "2a", 0, 0, 0], ["Tl", "16i", 0.1536, 0.3603, 0.3397], ["Y", "2b", 0, 0, 0.5], ["Te", "4e", 0, 0, 0.2653], ["Te", "8h", 0.1779, 0.3505, 0]], "relaxed_in": "r²SCAN+rVV10", "starting_structure": "a calculated one, made by putting other elements into a structure from the Materials Project or the Crystallography Open Database and relaxing it with the learned potential PET-OMat"}, "values": {"filled_shells": {"Tl 6s": {"electrons_per_atom": 1.8, "centre_eV": -5.18, "lower_mark_eV": -7.2, "upper_mark_eV": -1.3}, "Tl 6p": {"electrons_per_atom": 1.2, "centre_eV": null, "lower_mark_eV": null, "upper_mark_eV": -1.2}, "Y 4d": {"electrons_per_atom": 1.8, "centre_eV": null, "lower_mark_eV": null, "upper_mark_eV": -1.0}, "Te 5s": {"electrons_per_atom": 1.7, "centre_eV": -10.68, "lower_mark_eV": -11.9, "upper_mark_eV": -7.8}, "Te 5p": {"electrons_per_atom": 4.4, "centre_eV": -1.98, "lower_mark_eV": -4.8, "upper_mark_eV": -0.7}}, "shares_within_0.3_eV_of_the_valence_band_top_percent": {"Te 5p": 58, "Tl 6s": 29, "Tl 6p": 11, "Te 5s": 1, "the rest": 1}, "shares_within_0.3_eV_of_the_conduction_band_bottom_percent": {"Tl 6p": 70, "Te 5s": 8, "Te 5p": 7, "Y 4d": 6, "Tl 6s": 6, "the rest": 3}, "shares_of_the_highest_filled_state_percent": {"Te 5p": 54, "Tl 6s": 33, "Tl 6p": 10, "Te 5s": 2, "the rest": 1}, "shares_of_the_lowest_empty_state_percent": {"Tl 6p": 76, "Te 5s": 9, "Tl 6s": 8, "Te 5p": 2, "Y 4d": 2, "the rest": 4}}, "ground_state": {"method": "r²SCAN+rVV10", "program": "our DFT code", "energy_above_hull_meV_per_atom": 0, "magnetic_order": "none"}, "notes_on_the_results": {"notes": ["Part of Tl 6p lies far down, among the s bands, which pull its lower mark down to −10.8 eV, and can pull its centre too, which comes out at −4.07 eV, so neither is given as a value.", "Part of Y 4d lies far down, among the s bands, which pull its lower mark down to −9.3 eV, and can pull its centre too, which comes out at −2.90 eV, so neither is given as a value."]}, "run_times": {"this_property": ["Our DFT code, r²SCAN+rVV10 single point with density of states (16 atoms, 5×5×5 k-mesh, 9×9×9 k-mesh for the density of states): 2.1 min on 16 vCPUs (Intel Xeon)."]}}